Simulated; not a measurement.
{"formula": "Ba2SrB2S6", "space_group": "C2/m", "property": "refractive index and optical absorption", "method": {"name": "r²SCAN+rVV10 by independent particles, moved to HSE06's gap, without excitons, local fields, phonons or spin–orbit coupling", "program": "dft", "known_error": "In our tests on 54 crystals with direct gaps over 1.2 eV, it missed the refractive index measured below the gap by 3% on average, while Abbe numbers were about a quarter too high, and absorption near the edge was often only half the measured."}, "notes": ["Local fields, which are strong in a molecule or a molecular ion, would lower the index most along its bonds, and can halve the birefringence.", "The onsets share the error of HSE06's gap. In our tests on 150 semiconductors to which it gave 1 to 4 eV, HSE06 missed the measured gap by 0.3 eV on average, and was up to about 1 eV too narrow in ionic ones.", "The remaining notes are on the crystal's structure and ground state.", "The gap in r²SCAN+rVV10 is typically 20 to 30% too narrow, by our tests."], "values": {"refractive_index_at_long_wavelengths": 2.13, "electronic_permittivity": 4.55, "refractive_index_at_589_nm": 2.22, "refractive_index_at_589_nm_by_polarisation": {"at 8° from c": 2.03, "along b": 2.29, "nearly perpendicular to the bc plane": 2.32}, "birefringence_at_long_wavelengths": 0.245, "birefringence_at_589_nm": 0.291, "abbe_number": 18, "onset_of_direct_absorption_at_1_per_μm_eV": 3.8, "onset_above_band_gap_eV": 0.71, "onset_of_direct_absorption_at_10_per_μm_eV": 4.22, "direct_absorption_at_589_nm_per_μm": 0, "efficiency_of_an_ideal_solar_cell_0.5_μm_thick_by_direct_absorption_percent": 0.8}, "structure": {"cell": {"a": 11.586, "b": 6.607, "c": 8.143, "beta": 118.77}, "sites": [["Ba", "4i", 0.2062, 0, 0.703], ["Sr", "2a", 0, 0, 0], ["B", "4i", 0.4599, 0, 0.2601], ["S", "4i", 0.2818, 0, 0.1521], ["S", "8j", 0.0513, 0.2636, 0.3135]], "relaxed_in": "r²SCAN+rVV10", "starting_structure": "a calculated one from the Alexandria database"}, "ground_state": {"method": "r²SCAN+rVV10", "program": "dft", "energy_above_hull_meV_per_atom": 43, "magnetic_order": "none"}, "notes_on_the_results": {"notes": ["Every transition is moved up by 0.67 eV, which makes the least direct gap 3.12 eV, as in HSE06. The band gap in HSE06 is 3.09 eV, and without phonons nothing is absorbed between the two.", "The transition across r²SCAN+rVV10's least direct gap, at Γ, is weak: its Kane energy 2|p|²/m is 0.01 eV, as a mean over polarisations. The first transition at that point whose mean Kane energy is 1 eV or more lies 1.57 eV higher.", "Direct absorption that is under 1 per μm, but can still matter in a thick piece, begins at the least direct gap of 3.12 eV.", "Some polarisation reaches 1 per μm at 3.50 eV, and at 3.96 eV all of them do, a spread of 0.45 eV. The first polarisation lies along b and the last nearly perpendicular to the ab plane, 90° apart.", "Up to 10 eV, the mean ε₂, smoothed, has peaks of 6.1 at 7.1 eV and 6.1 at 9.3 eV.", "Sunlight (AM1.5G) offers 1.4 mA/cm² above the band gap of 3.09 eV, of which a film 500 nm thick on a mirror, with no reflection at its front, absorbs 0.3. With only the radiative loss of a perfect absorber with that gap, a film's efficiency would be 0.8%."]}, "run_times": {"this_property": ["HSE06 single point with band energies (11 atoms, 36 k-points, bands at 4 k-points): 14 s on 16 vCPUs (AMD EPYC).", "r²SCAN+rVV10 single point with independent-particle optics, 2 runs (11 atoms, 60 k-points): 33 s (1 k-point for the optics, 35 empty bands) and 4.6 min (66 empty bands) on 4 vCPUs (AMD EPYC).", "Together these used 24 vCPU-minutes."]}}